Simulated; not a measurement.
{"series": "CF3CHO*, on the clean faces of conductors", "what_changes": "the face", "about": "These values are gathered from the members' own records, and the series may have further members that aren't given here. A pair of members is compared in the methods that have both. The methods disagree on it if two put it in opposite orders, each by more than any stated margin, and it's otherwise too close to tell if one is within that margin. Signs are counted likewise. A percentage is null where the mean size is within the margin. Agreement between methods doesn't show that they're right.", "quantities": [{"quantity": "the energy of CF3CHO(g) → CF3CHO*, in eV", "methods_and_checks": ["Plane-wave PAW DFT. rev-vdW-DF2 made the structures and vibrations, from starts that learned potentials proposed, and r²SCAN+rVV10, optB88-vdW and RPBE are single points on those structures. optB88-vdW is close kin to rev-vdW-DF2, so their agreement shows little, and RPBE has no dispersion, so it binds large fragments too weakly. A star marks what is adsorbed. Each fragment is alone in its cell on a clean face, where a film that grows is crowded and rough. Energies are electronic, with no zero-point energy unless they say so. Against 9 binding energies of H, O and small molecules on Ru, Rh and Ir, derived from measurements, the mean absolute error was 0.33 eV (29% of the mean size) in rev-vdW-DF2, 0.49 (43%) in r²SCAN+rVV10, 0.33 (29%) in optB88-vdW and 0.29 (25%) in RPBE. In rev-vdW-DF2, all of them were too strong. RPBE's error is mostly that of NH₃ and two alkanes, which it binds too weakly or not at all. In rev-vdW-DF2, 7 differences between them of over 0.2 eV (0.61 on average) were 25% off, and 100% had the right sign. So rev-vdW-DF2 missed our pass mark (0.2 eV and 25%, with differences under 50% off and 85% right in sign). Trends between faces are barely tested. No measured case had a halogen, a precursor or a large ligand, or was on Mo or a compound."], "members": [{"member": "Ir(100)", "rev-vdW-DF2": -1.42, "r²SCAN+rVV10": -1.83, "optB88-vdW": -1.38, "RPBE": -0.3}, {"member": "Ir(111)", "rev-vdW-DF2": -1.14, "r²SCAN+rVV10": -1.5, "optB88-vdW": -1.15, "RPBE": -0.02}, {"member": "Ir(211)", "rev-vdW-DF2": -1.89, "r²SCAN+rVV10": -2.22, "optB88-vdW": -1.92, "RPBE": -1.03}, {"member": "Rh(100)", "rev-vdW-DF2": -1.52, "r²SCAN+rVV10": -1.93, "optB88-vdW": -1.51, "RPBE": -0.41}, {"member": "Rh(111)", "rev-vdW-DF2": -1.24, "r²SCAN+rVV10": -1.63, "optB88-vdW": -1.29, "RPBE": -0.15}, {"member": "Rh(211)", "rev-vdW-DF2": -1.56, "r²SCAN+rVV10": -1.88, "optB88-vdW": -1.62, "RPBE": -0.71}, {"member": "Ru(0001)", "rev-vdW-DF2": -1.59, "r²SCAN+rVV10": -1.94, "optB88-vdW": -1.62, "RPBE": -0.44}], "agreement": {"margin": 0.05, "all methods but RPBE": {"on_each_member's_sign": {"agree": 7, "disagree": 0}, "on_each_pair's_order": {"agree": 17, "disagree": 0, "too_close_to_tell": 4}}, "all methods": {"on_each_member's_sign": {"agree": 6, "disagree": 0, "too_close_to_tell": 1}, "on_each_pair's_order": {"agree": 17, "disagree": 1, "too_close_to_tell": 3}}, "r²SCAN+rVV10 against rev-vdW-DF2": {"on_each_member's_sign": {"agree": 7, "disagree": 0}, "on_each_pair's_order": {"agree": 17, "disagree": 0, "too_close_to_tell": 4}, "mean_difference": -0.367, "mean_absolute_difference_as_percent_of_the_mean_size": 24.8, "mean_absolute_difference_in_changes_between_members_as_percent_of_their_mean_size": 15.2}, "optB88-vdW against rev-vdW-DF2": {"on_each_member's_sign": {"agree": 7, "disagree": 0}, "on_each_pair's_order": {"agree": 19, "disagree": 0, "too_close_to_tell": 2}, "mean_difference": -0.0186, "mean_absolute_difference_as_percent_of_the_mean_size": 2.2, "mean_absolute_difference_in_changes_between_members_as_percent_of_their_mean_size": 14.2}, "RPBE against rev-vdW-DF2": {"on_each_member's_sign": {"agree": 6, "disagree": 0, "too_close_to_tell": 1}, "on_each_pair's_order": {"agree": 18, "disagree": 0, "too_close_to_tell": 3}, "mean_difference": 1.04, "mean_absolute_difference_as_percent_of_the_mean_size": 70.5, "mean_absolute_difference_in_changes_between_members_as_percent_of_their_mean_size": 46.9}}}]}